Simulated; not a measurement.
{"formula": "Se2S", "space_group": "C2", "property": "point defect", "of": {"defect": "Se vacancy"}, "method": {"name": "r²SCAN+rVV10 supercell at one k-point, searched from several starting structures in PBEsol, corrected for its size, and set against HSE06's band edges", "program": "VASP 6.6.1, with our DFT code for the band edges and the permittivity, and pydefect 0.10.1 for the correction", "known_error": "Seven anion vacancies' levels were 0.6 eV from measured ones on average; formation energies were 0.5 eV off for Schottky and Frenkel pairs, nearly all in halides, and a like calculation of neutral oxygen vacancies was 0.8 eV off."}, "notes": ["Charges from +2 to −2 were calculated, in a supercell of 48 atoms whose images lie 11.5 Å apart. There, at one mean-value k-point, away from Γ, VASP relaxed 16 defect structures with PBEsol, and then, with r²SCAN+rVV10, the best at each charge that the defect held. A relaxation stops, often at its first step in the second functional, once it is predicted to gain under 4 meV more in the first or 8 meV in the second, and that gain is counted. One that runs out of steps may have up to 50 meV left. The size correction (after Kumagai and Oba) uses a static permittivity of 6.5 to 12.2 by axis.", "The remaining notes are on the crystal's structure and ground state.", "The gap in r²SCAN+rVV10 is typically 20 to 30% too narrow, by our tests."], "caution": "Some of these results are doubtful; see the notes after them.", "values": {"host_band_gap_eV": 2.05, "stable_charges": [1, 0, -1, -2], "transition_levels": [{"charges": "+1/0", "above_valence_band_eV": 0.25, "below_conduction_band_eV": 1.8}, {"charges": "0/-1", "above_valence_band_eV": 0.78, "below_conduction_band_eV": 1.27}, {"charges": "-1/-2", "above_valence_band_eV": 1.39, "below_conduction_band_eV": 0.66}], "formation_energy_with_fermi_level_at_valence_band_top_eV": {"+2": 1.38, "+1": 1.12, "0": 1.36, "-1": 2.14, "-2": 3.53}, "formation_energy_with_fermi_level_in_mid_gap_eV": 1.12, "growth_for_these_energies": {"favours_the_defect": "most", "chemical_potentials_from_elements_at_0_K_eV": {"Se": 0.0}, "in_equilibrium_with": ["the phases into which the crystal would decompose, in its place", "elemental Se"]}, "unpaired_electrons": {"+1": 1, "0": 0, "-1": 1, "-2": 0}, "capture_of_a_carrier": {"charge_before": 0, "captures": "electron", "zero_phonon_line_eV": 1.27, "relaxation_energy_eV": 0.24, "mean_phonon_energy_meV": 11, "huang_rhys_factor": 21.6, "classical_barrier_to_nonradiative_capture_eV": 1.12, "emission_peak_if_radiative_eV": 1.03, "emission_width_at_300_K_eV": 0.26}}, "structure": {"cell": {"a": 7.288, "b": 4.448, "c": 4.824, "beta": 90.69}, "sites": [["Se", "4c", 0.1148, 0, 0.3256], ["S", "2a", 0, 0.6933, 0]], "relaxed_in": "r²SCAN+rVV10", "starting_structure": "a calculated one from the Alexandria database"}, "ground_state": {"method": "r²SCAN+rVV10", "program": "our DFT code", "energy_above_hull_meV_per_atom": 35, "magnetic_order": "none"}, "notes_on_the_results": {"notes": ["From another starting structure this defect rearranged the whole cell, so a lower form exists, its energies are upper limits, and its levels may be wrong.", "Aligned by the mean electrostatic potential, HSE06's valence-band top lies 0.25 eV below r²SCAN+rVV10's, and its conduction-band bottom 0.33 eV above r²SCAN+rVV10's, whose gap is 1.46 eV with the supercell's settings. Unless it is said below, a deep level stays put while those edges move, so its depth changes by that edge's shift.", "At a charge of 0, its nearest S (at first 2.24 Å away) moves about 0.3 Å inwards, and its nearest Se (at first 2.39 Å away) moves about 0.5 Å inwards. At a charge of −1, with one unpaired electron and 65% of the atoms' spin on one Se and one S, its nearest S (at first 2.24 Å away) moves about 0.1 Å inwards, and its nearest Se (at first 2.39 Å away) moves about 0.35 Å inwards. At a charge of +1, with one unpaired electron and 79% of the atoms' spin on one S and one Se, its nearest S (at first 2.24 Å away) moves about 0.1 Å inwards, and its nearest Se (at first 2.39 Å away) moves about 0.65 Å outwards, and one S and one Se have formed a bond of 2.37 Å. At a charge of −2, one Se atom nearby moves 1.0 Å, to lie between two empty sites, and then has 1 S at 2.25 Å, while one other Se atom moves 0.6 Å towards the site.", "At a charge of +2 it or the atoms near it can rearrange, but the best such structure that was found misses being stable by 0.26 eV where it comes nearest: its nearest S (at first 2.24 Å away) moves about 0.85 Å outwards, and its nearest Se (at first 2.39 Å away) moves about 0.7 Å outwards, and 4 atoms have between them formed 2 S–Se bonds of 2.39 Å.", "These energies put the crystal 35 meV per atom above its competing phases of other formulas, so it is taken as level with them, which narrows the chemical potentials' range or fixes them.", "At a charge of 0 the defect can capture an electron from the conduction-band bottom, which frees 1.27 eV. The atoms then move, by 6.7 amu^½ Å in mass-weighted distance, and give 0.24 eV to phonons, so the emission peaks at 1.03 eV. Of that relaxation, 0.04 eV is the correction for the cell's size, mostly for the ions' polarisation beyond it. The motion and its forces are only those within the cell. By the forces that set off that motion, the phonons' mean energy is 11 meV, and so the Huang–Rhys factor is 22. That makes the band 0.12 eV wide at half its height in the cold, and 0.26 eV at 300 K. The two states' parabolas cross 1.1 eV up, which is the classical barrier to capture without light. Any error in HSE06's gap passes into these energies. Stiff modes rule the phonons' mean energy, so the Huang–Rhys factor is a lower bound. In our tests in GaN, this method's emission peaks were 0.15 to 0.9 eV too low.", "With the Fermi level less than 0.28 eV below the conduction-band bottom its energy is below zero, so it would form until it had pushed the Fermi level back.", "The level (+1/0) lies inside r²SCAN's own valence band, and would leave the gap if it moved with that edge to HSE06's. Only the nearest neighbours are listed, so longer bonds may be left out.", "The remark that a lower form exists rests on runs at a charge of −4 and −6, beyond the charges that were calculated here. So a further charge may be stable, but that doesn't show a lower form at any of these."]}, "run_times": {"this_property": ["Our DFT code, r²SCAN single point, 2 runs (3 atoms): 6 s (128 k-points) and 9 s (486 k-points) on 4 vCPUs (Intel Xeon).", "Our DFT code, r²SCAN single point with band energies, 3 runs (3 atoms, 128 k-points): from 6 s (bands at 27 k-points) to 11 s (bands at 215 k-points) on 4 vCPUs (Intel Xeon), summing to 24 s.", "Our DFT code, HSE06 single point with band energies (3 atoms, 180 k-points, bands at 7 k-points): 59 s on 16 vCPUs (Intel Xeon).", "Our DFT code, r²SCAN single point with band energies (3 atoms, 240 k-points, bands at 4 k-points): 4 s on 4 vCPUs (AMD EPYC).", "Our DFT code, r²SCAN DFPT Γ-point phonons, permittivity and Born charges with their ground state (3 atoms, 180 k-points, further k-points of its own for the field's response): 17 s on 16 vCPUs (Intel Xeon).", "pydefect, finite-size charge corrections, 18 runs: 2 to 3 s each on 4 vCPUs, summing to 38 s.", "Its runs, timed or not, include those on the perfect crystal, and any on an element, but not those behind its hull of competing phases."]}}